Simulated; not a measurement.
{"formula": "Sc4MgZn", "space_group": "P4/mmm", "property": "magnetic ground state among collinear orders", "method": {"name": "r²SCAN", "program": "dft", "known_error": "On metals with no moment on V to Ni or in an f shell in our tests, it told rightly whether a magnet has a net moment or is an antiferromagnet in 4 of 7, gave moments to 7 of 18 that have no magnetic order, and made weak magnets' moments several times too large. Its competing phases and elements may have used any of our builds. Put on one zero, their energies agreed within 0.13 meV per atom in nine of ten, but about one magnetic run in fifty ended in another state."}, "notes": ["The moments are spins alone, and a site's is that within a sphere whose radius is about 0.4 of its atom's shortest bond.", "A label such as Sc1 counts that element's sites, in the structure's order.", "r²SCAN can give a metal moments that are too large, or that the real one lacks, and can choose the wrong order."], "caution": "Some of these results are doubtful; see the notes after them.", "values": {"magnetic_order": "antiferromagnetic", "kind_of_order_is_decided_in_this_method": false, "net_moment_μB_per_formula_unit": 0.0, "site_moments_μB": {"Sc1": [0.29, -0.29], "Sc2": [0.43, -0.43]}, "list_of_orders": [{"order": "the ground state's order (spins opposed in none of the Sc1–Sc2 pairs at 3.24 Å, all of the Sc1–Sc1 pairs at 3.47 Å and none of the Sc2–Sc2 pairs at 4.44 Å)", "energy_meV_per_magnetic_atom": -2.4}, {"order": "parallel spins", "energy_meV_per_magnetic_atom": 0}, {"order": "spins opposed in none of the Sc1–Sc2 pairs at 3.24 Å, none of the Sc1–Sc1 pairs at 3.47 Å and all of the Sc2–Sc2 pairs at 4.44 Å", "energy_meV_per_magnetic_atom": 0.1}]}, "structure": {"cell": {"a": 3.308, "c": 12.307}, "sites": [["Sc", "2g", 0, 0, 0.3614], ["Sc", "2h", 0.5, 0.5, 0.1794], ["Mg", "1a", 0, 0, 0], ["Zn", "1d", 0.5, 0.5, 0.5]], "relaxed_in": "r²SCAN", "starting_structure": "a calculated one from the Alexandria database"}, "ground_state": {"method": "r²SCAN", "program": "dft", "energy_above_hull_meV_per_atom": 26}, "notes_on_the_results": {"notes": ["By their coarse meshes of k-points, the list's energies can be several meV off.", "The magnetic order is undecided, since the lowest states are too close to rank with confidence. One of them has a net moment of 2.2 μB per formula unit, and the values are for another. Spins are parallel out to 3.31 Å, and opposed in all of the Sc1–Sc1 pairs at 3.41 Å and in none of the Sc2–Sc2 pairs at 4.42 Å.", "This is the lowest state found from 19 collinear starts. The list's distances and energies, per Sc, are from rougher runs with fewer k-points, on the structure relaxed from parallel spins. With the two compared states relaxed and with the full k-points, this state lies 2.6 meV per Sc below parallel spins. The list leaves out further states, from +1.7 up."]}}